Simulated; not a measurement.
{"material": "amorphous Sb₃₂Te₆₈", "family": "infrared chalcogenide glasses", "design": {"base": "Te", "second": "Sb", "second_percent": 32, "third": null, "third_percent": 0, "fourth": null, "fourth_percent": 0}, "nominal_atomic_percent": {"Sb": 32.0, "Te": 68.0}, "method": "One cell of this glass, which learned potentials quenched from the melt and DFT then relaxed. One cell's values scatter about the glass's. The melts were cooled under a load, which was chosen to bring six trial glasses near their measured densities. So fast a quench leaves more disorder than a real glass has, and the composition may really crystallise or unmix. VASP then calculated the cells in r²SCAN+rVV10 at one k-point, without spin. A cell counts as relaxed if no force is over 0.15 eV/Å. A learned potential proposes how the ions follow a strain or a field, and directions in which it slides are pinned. That can leave one cell's modulus a fifth too high. The moduli are Voigt's averages, an upper bound. Neighbours are counted within 0.4 Å of the sum of their covalent radii but not across four-membered rings, and their means are over the atoms. The mean bond length averages each kind of bond's median. The formation energy is from the elements' crystals and molecules, whose runs had their own cutoff and k-meshes, with no correction. The electrons' responses are plain r²SCAN's. The spectrum is of independent electrons on a finer mesh, with the empty bands raised by HSE06's shift. Tauc's line is fitted where α is 100,000 to 400,000 per cm. The index is at 1550 nm, from that spectrum alone. The index leaves out the defects' absorption, below the Tauc gap or under 0.25 eV in r²SCAN. A nearly gapless cell's index can be a fifth from the others'.", "check_against_measurements": {"summary": "Against measurements on chalcogenide films and glasses, this method's mean error, and its root-mean-square error in a change, were: density 3% low and 4% (32 cases, and 1 with no value); Young's modulus 14% low and 20% (32 cases); index 7% high and 11% (18 cases); dielectric constant κ 4% high and 24% (8 cases, and 2 with no value); Tauc gap 22% low and 29% (27 cases). Over amorphous materials of all sorts, they were 1% high and 2% for 50 bond lengths, and 1% high and 13% for 53 coordination numbers. Between like materials the Tauc gap did no better than predicting no change. There were too few cases to judge dielectric constant κ. No formation energy or thermal conductivity was compared.", "properties": {"density": {"bar": "met", "least_change_taken_as_resolved": "10%"}, "Young's modulus": {"bar": "missed, with an error in a change of 20%, against a bar of 13% and 44% for predicting no change", "least_change_taken_as_resolved": "22%"}, "refractive index": {"bar": "missed, with an error in a change of 11%, against a bar of 3.5% and 22% for predicting no change", "least_change_taken_as_resolved": "13%"}, "mean bond length": {"bar": "missed, with an error in a change of 2.7% among films, against a bar of 2% and 22% for predicting no change", "least_change_taken_as_resolved": "4%"}, "mean coordination number": {"bar": "missed, with an error in a change of 13% (15% among films), against a bar of 10% and 69% for predicting no change", "least_change_taken_as_resolved": "17%"}}, "failed": {"Tauc gap, between like materials": "an error in a change of 29%, against a bar of 9% and 24% for predicting no change"}}, "atoms_in_the_cell": {"Sb": 32, "Te": 68}, "density_g_per_cm3": 5.839, "youngs_modulus_gpa": 21.581, "mean_coordination": 2.66, "mean_bond_length_angstrom": 2.913, "formation_energy_ev_per_atom": 0.015, "bulk_modulus_gpa": 17.737, "shear_modulus_gpa": 8.318, "failures": [], "structure_from_the_learned_potential": {"cubic_cell_side_angstrom": 15.027, "positions_angstrom": {"Sb": [[5.68, 9.957, 4.162], [13.447, 9.801, 5.096], [14.634, 13.66, 1.158], [8.712, 10.418, 6.808], [13.548, 7.393, 13.963], [1.756, 2.307, 9.121], [14.784, 14.994, 11.628], [10.796, 6.525, 4.058], [13.414, 3.811, 7.332], [8.99, 10.824, 11.132], [6.838, 4.635, 14.434], [6.852, 7.268, 11.368], [1.761, 2.05, 1.8], [14.979, 5.449, 10.885], [4.879, 0.778, 13.905], [7.358, 14.416, 8.18], [14.479, 5.97, 2.248], [9.293, 3.612, 10.476], [10.225, 14.92, 11.095], [14.852, 13.9, 5.298], [5.415, 7.404, 7.642], [12.169, 12.083, 13.424], [1.758, 8.491, 8.841], [1.934, 5.63, 5.877], [9.794, 8.318, 14.405], [2.306, 8.659, 2.983], [8.117, 3.049, 6.078], [4.093, 14.383, 10.088], [9.023, 1.06, 14.822], [4.735, 3.88, 10.834], [6.246, 2.048, 2.65], [9.447, 12.558, 1.304]], "Te": [[3.632, 14.556, 5.645], [4.665, 4.787, 6.439], [9.619, 5.964, 6.737], [2.118, 14.727, 0.271], [1.227, 12.645, 12.072], [3.241, 8.872, 6.394], [15.003, 11.386, 14.19], [2.472, 5.641, 3.055], [11.532, 9.713, 11.932], [9.253, 13.138, 13.522], [12.747, 12.413, 4.122], [3.979, 8.719, 0.722], [9.722, 12.813, 8.113], [10.782, 14.981, 1.801], [12.415, 5.53, 12.161], [11.107, 2.139, 12.539], [4.1, 12.997, 3.374], [3.601, 9.956, 10.484], [6.603, 14.661, 0.946], [13.14, 0.195, 7.184], [6.468, 4.677, 4.176], [7.292, 12.096, 5.0], [4.334, 3.17, 0.366], [3.671, 11.527, 0.307], [13.97, 2.805, 9.972], [14.718, 8.89, 1.958], [6.885, 14.105, 10.978], [12.58, 10.015, 7.826], [1.639, 11.762, 3.127], [13.268, 0.13, 14.191], [8.975, 5.94, 12.747], [6.666, 10.194, 8.832], [10.741, 9.343, 4.25], [11.792, 6.155, 0.956], [8.027, 7.224, 1.489], [11.096, 5.449, 9.14], [0.828, 5.752, 14.487], [2.893, 5.53, 9.19], [8.791, 3.431, 1.45], [6.991, 5.101, 9.255], [12.618, 13.47, 10.542], [10.779, 3.032, 5.062], [9.736, 1.474, 8.602], [5.033, 12.245, 13.046], [0.883, 2.974, 6.087], [1.146, 14.568, 8.821], [14.676, 3.03, 14.335], [14.345, 1.092, 3.068], [14.25, 6.407, 8.304], [13.443, 6.235, 5.012], [7.492, 9.889, 2.012], [14.869, 8.516, 11.391], [11.16, 0.276, 5.169], [3.573, 1.85, 4.055], [4.74, 1.638, 8.528], [4.874, 12.601, 7.94], [7.224, 7.95, 5.483], [6.963, 2.368, 12.597], [1.12, 11.474, 6.177], [13.005, 3.199, 1.595], [2.298, 8.715, 12.614], [4.668, 6.036, 12.871], [15.019, 10.988, 8.757], [7.464, 9.676, 13.324], [9.05, 8.513, 9.441], [2.378, 2.248, 12.029], [11.515, 10.66, 0.895], [7.529, 0.592, 4.817]]}}, "structure_relaxed_by_dft": {"cubic_cell_side_angstrom": 15.292, "positions_angstrom": {"Sb": [[5.751, 10.125, 4.214], [13.79, 10.109, 5.045], [14.848, 13.939, 1.032], [8.715, 10.456, 6.96], [13.832, 7.342, 14.21], [1.747, 2.401, 9.032], [15.07, 0.069, 11.679], [10.897, 6.861, 4.396], [13.579, 4.238, 7.138], [9.297, 10.953, 11.393], [6.788, 4.657, 14.804], [7.054, 7.211, 11.719], [1.698, 1.967, 1.929], [0.085, 5.427, 10.941], [5.021, 0.921, 14.075], [7.361, 14.523, 8.357], [14.77, 6.075, 2.356], [9.661, 3.87, 10.545], [10.554, 15.177, 11.084], [15.15, 14.12, 5.338], [5.419, 7.357, 7.74], [12.47, 12.385, 13.437], [1.736, 8.618, 9.171], [2.023, 5.779, 5.975], [10.131, 8.415, 14.656], [2.356, 8.863, 3.049], [8.605, 3.239, 6.21], [4.123, 14.737, 10.221], [9.11, 1.036, 0.018], [4.798, 3.86, 10.954], [6.111, 2.167, 2.945], [9.52, 12.601, 0.807]], "Te": [[3.83, 14.711, 5.894], [4.727, 4.732, 6.376], [9.857, 6.254, 7.013], [2.124, 14.97, 0.322], [1.306, 13.013, 12.127], [3.133, 8.84, 6.553], [15.278, 11.725, 14.187], [2.488, 5.899, 3.143], [11.905, 9.982, 11.933], [9.553, 13.55, 13.321], [13.048, 12.686, 4.085], [4.331, 8.889, 0.966], [9.716, 12.894, 8.262], [10.592, 14.867, 2.012], [12.848, 5.531, 12.276], [11.339, 2.195, 12.396], [4.174, 13.15, 3.628], [4.127, 10.078, 11.795], [6.707, 14.881, 0.698], [13.473, 0.113, 7.271], [6.181, 4.877, 3.938], [7.302, 12.252, 5.292], [4.243, 3.127, 0.363], [3.679, 11.611, 0.447], [14.224, 2.996, 9.756], [15.113, 8.944, 1.779], [6.873, 14.373, 11.173], [12.754, 10.19, 7.668], [1.64, 12.039, 3.239], [13.464, 0.193, 14.354], [9.106, 5.857, 13.214], [6.689, 10.036, 9.09], [10.942, 9.7, 4.502], [12.105, 6.083, 0.966], [8.464, 7.554, 1.575], [11.399, 5.99, 9.404], [0.81, 5.656, 14.845], [3.083, 5.578, 9.275], [8.688, 3.343, 1.64], [7.097, 5.264, 9.5], [12.916, 13.658, 10.679], [11.218, 2.928, 4.899], [9.754, 1.866, 8.497], [5.164, 12.234, 13.529], [0.61, 3.213, 5.885], [1.128, 14.916, 8.931], [14.831, 3.009, 14.658], [14.476, 0.935, 3.029], [14.724, 6.874, 8.552], [13.622, 6.573, 5.062], [7.895, 10.171, 2.37], [0.076, 8.602, 11.802], [11.251, 0.245, 5.593], [3.368, 1.821, 4.277], [4.817, 1.675, 8.607], [4.893, 12.861, 8.143], [7.197, 8.015, 5.52], [7.152, 2.484, 12.934], [1.058, 11.61, 6.319], [13.165, 3.246, 1.617], [2.347, 8.777, 13.414], [4.756, 5.968, 13.031], [15.168, 10.979, 8.884], [7.907, 9.881, 13.717], [9.097, 8.582, 9.724], [2.24, 2.434, 11.927], [11.737, 10.877, 0.7], [7.556, 0.859, 5.132]]}}, "run_times": ["melt and quench on a learned NEP in LAMMPS, and an anneal on PET-MAD-S 1.6, 6 runs (100 atoms): 1,318 to 1,480 s each on 4 vCPUs (AMD EPYC).", "r²SCAN+rVV10 relaxation in VASP, 5 runs (100 atoms): 1,252 to 2,969 s each on 16 vCPUs (AMD EPYC).", "r²SCAN response to a field in VASP, with no result, 2 runs: 72 to 176 s each on 16 vCPUs (AMD EPYC, Intel Xeon).", "r²SCAN+rVV10 elastic constants in VASP, 4 runs (100 atoms): 1,216 to 1,924 s each on 16 vCPUs (Intel Xeon).", "HSE06 levels in VASP, 3 runs (100 atoms): 172 to 402 s each on 16 vCPUs (AMD EPYC, Intel Xeon).", "r²SCAN optical spectrum in VASP, 3 runs (100 atoms): 652 to 913 s each on 16 vCPUs (AMD EPYC, Intel Xeon).", "r²SCAN+rVV10 elastic constants in VASP, with no result: 255 s on 16 vCPUs (Intel Xeon).", "r²SCAN response to a field in VASP (100 atoms): 7,541 s on 16 vCPUs (AMD EPYC).", "r²SCAN+rVV10 force constants in VASP (100 atoms): 797 s on 16 vCPUs (AMD EPYC)."]}